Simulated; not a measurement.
{"formula": "CuIn2S3Cl", "space_group": "R-3m", "property": "orbital make-up of the electronic states", "method": {"name": "r²SCAN, with Löwdin's projections of the states", "program": "our DFT code", "known_error": "In our tests on 61 crystals, our DFT code and VASP agreed within 0.05 eV on a centre and 1 point on a share nine times in ten, but another choice of orbitals often changes a share by 10 to 60% of itself, and typically moves a centre by 0.1 eV, or by 0.3 for an early metal's d and 0.7 for a metal's p."}, "notes": ["Our DFT code projects the states on free atoms' orbitals, made orthogonal by Löwdin's method, and our own script averages over energy, so counts and shares are approximate.", "A shell's centre is the mean energy of the middle 80% of its filled states, over all its element's atoms, and its marks are the means around their 10% and 90% points. Its count includes its share of the bonds, so a formally empty shell has one too.", "The shares of the highest filled and the lowest empty state are means over any states that are degenerate with them. Those within 0.3 eV can differ, since a flatter band nearby can outweigh that state.", "The rest of the states lies in shells that aren't named, such as most elements' outer s, or in no orbital, as between the atoms. Most metals' empty p shells aren't projected on, so their neighbours' counts and shares take in part of that weight.", "These states are calculated without spin–orbit coupling, which would split In 5p.", "The remaining notes are on the crystal's structure and ground state.", "r²SCAN puts Cu's and Ag's filled d levels too high, so such a compound's gap is typically 0.6 to 1.1 eV too narrow, and can close."], "values": {"filled_shells": {"Cu 3d": {"electrons_per_atom": 9.7, "centre_eV": -1.29, "lower_mark_eV": -3.0, "upper_mark_eV": -0.3}, "In 5s": {"electrons_per_atom": 0.9, "centre_eV": -6.36, "lower_mark_eV": -12.8, "upper_mark_eV": -2.6}, "In 5p": {"electrons_per_atom": 1.5, "centre_eV": null, "lower_mark_eV": null, "upper_mark_eV": -2.1}, "S 3p": {"electrons_per_atom": 4.7, "centre_eV": -3.06, "lower_mark_eV": -5.7, "upper_mark_eV": -0.8}, "Cl 3p": {"electrons_per_atom": 5.4, "centre_eV": -3.99, "lower_mark_eV": -5.9, "upper_mark_eV": -2.6}}, "shares_within_0.3_eV_of_the_valence_band_top_percent": {"Cu 3d": 51, "S 3p": 43, "In 5p": 2, "In 5s": 1, "Cl 3p": 1, "the rest": 3}, "shares_within_0.3_eV_of_the_conduction_band_bottom_percent": {"In 5s": 39, "S 3p": 29, "Cu 3d": 4, "In 5p": 1, "the rest": 26}, "shares_of_the_highest_filled_state_percent": {"S 3p": 49, "Cu 3d": 47, "Cl 3p": 1, "the rest": 3}, "shares_of_the_lowest_empty_state_percent": {"In 5s": 41, "S 3p": 26, "Cu 3d": 4, "the rest": 30}}, "structure": {"cell": {"a": 7.5, "c": 18.723}, "sites": [["Cu", "6c", 0, 0, 0.418], ["In", "3a", 0, 0, 0], ["In", "9d", 0.5, 0, 0.5], ["S", "18h", 0.1595, 0.8405, 0.0887], ["Cl", "6c", 0, 0, 0.2549]], "relaxed_in": "r²SCAN", "starting_structure": "a calculated one, made by putting other elements into a structure from the Materials Project or the Crystallography Open Database and relaxing it with the learned potential PET-OMat"}, "ground_state": {"method": "r²SCAN", "program": "our DFT code", "energy_above_hull_meV_per_atom": 16, "magnetic_order": "none"}, "notes_on_the_results": {"notes": ["Part of In 5p lies far down, among the s bands, which pull its lower mark down to −14.4 eV, and can pull its centre too, which comes out at −6.90 eV, so neither is given as a value.", "Energies are from the valence-band top, and states are counted down to −12 eV, or −17 for In 5s, In 5p, S 3p and Cl 3p. A shell may have gaps between its marks, so its centre is a mean and needn't be a level. Weight in a distant band can pull a mark far out, and the centre too."]}, "run_times": {"this_property": ["Our DFT code, r²SCAN single point with density of states (14 atoms, 5×5×5 k-mesh, 9×9×9 k-mesh for the density of states): 15 s on 16 vCPUs (AMD EPYC)."]}}